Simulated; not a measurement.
{"material": "CuZn(110) on NiGe(011) (MnP structure)", "family": "metal films on silicides and a germanide", "design": {"metal": "CuZn(110)", "substrate": "NiGe(011)"}, "interface": "CuZn(110) on NiGe(011) (MnP structure)", "metal_structure": "caesium chloride", "model": "A clean film on a clean face, at 0 K. It is strained to a common cell with at least six of its atoms to a layer, and never to a smaller one or a multiple of that, even where the two lattices match, so it usually meets the face at many different sites. The work of adhesion is the work to part them, or twice the metal's surface energy if that is less. The contact angle follows from it by the Young–Dupré equation.", "method": "r²SCAN+rVV10 with PAW at 450 eV, in the DFT code. The learned potential PET-MAD searched for the face's reconstruction and the film's placing, and DFT relaxed the lowest that it found, with the ceramic's lower half held and the film's outer layers rigid. There is no dipole correction. Each material's crystal and surface energy, and an insulator's band edges, were calculated once beforehand, and aren't among this design's timed runs.", "check_against_measurements": {"summary": "No measurement of wetting was found for these crystals, so the values are unchecked. On insulating oxides and halides, the same method's changes were 0.73 J/m² off, against 0.84 for predicting none.", "properties": {}}, "warnings": ["The film is perfectly ordered, and none of its elements is let gather at a face. Its contact angle is only formal."], "work_of_adhesion_J_per_m2": 2.37, "work_to_part_J_per_m2": 2.37, "work_to_part_before_sides_relax_J_per_m2": 2.6, "work_to_part_by_PET_MAD_J_per_m2": 1.89, "given_back_as_sides_relax_J_per_m2": {"film": 0.13, "ceramic": 0.1}, "contact_angle_degrees": 62, "metal_surface_energy_J_per_m2": 1.61, "ceramic_surface_energy_mean_of_both_faces_J_per_m2": 1.6, "first_layer_above_highest_ceramic_atom_angstrom": 1.78, "first_layer_to_nearest_ceramic_atom": {"Cu–Ge": {"least_angstrom": 2.34, "mean_angstrom": 2.43, "film_atoms": 3, "film_atoms_near_the_least": 3, "near_means_within_angstrom": 0.35}, "Cu–Ni": {"least_angstrom": 2.77, "mean_angstrom": 3.11, "film_atoms": 3, "film_atoms_near_the_least": 2, "near_means_within_angstrom": 0.35}, "Zn–Ge": {"least_angstrom": 2.49, "mean_angstrom": 2.67, "film_atoms": 3, "film_atoms_near_the_least": 2, "near_means_within_angstrom": 0.35}, "Zn–Ni": {"least_angstrom": 2.61, "mean_angstrom": 2.69, "film_atoms": 3, "film_atoms_near_the_least": 3, "near_means_within_angstrom": 0.35}}, "in_the_top_angstrom_of_a_cell_of_the_bare_face": "2 Ge and 2 Ni", "area_angstrom2": 35.6, "film_principal_strains": [0.053, -0.0554], "angle_as_laid_between_film_shortest_in_plane_bond_and_face_shortest_repeat_degrees": 0.0, "k_mesh": [5, 4, 1], "crystals": ["NiGe is indexed in Pnma, with a = 5.301 Å, b = 3.433 Å, c = 5.782 Å, as DFT relaxed it. It started from the Crystallography Open Database's entry 9008935, which PET-MAD relaxed first.", "CuZn is indexed in Pm-3m, with a = 2.906 Å, as DFT relaxed it. It started from the Crystallography Open Database's entry 9008814, which PET-MAD relaxed first."], "structure_relaxed_by_PET_MAD": {"cell_angstrom": [[5.301, 0.0, 0.0], [0.0, 6.724, 0.0], [0.0, 0.0, 26.773]], "elements": ["Ge", "Ge", "Ni", "Ni", "Ni", "Ni", "Ge", "Ge", "Ge", "Ge", "Ni", "Ni", "Ni", "Ni", "Ge", "Ge", "Ge", "Ge", "Ni", "Ni", "Ni", "Ni", "Ge", "Ge", "Zn", "Zn", "Zn", "Cu", "Cu", "Cu", "Zn", "Zn", "Zn", "Cu", "Cu", "Cu", "Zn", "Zn", "Zn", "Cu", "Cu", "Cu", "Zn", "Zn", "Zn", "Cu", "Cu", "Cu"], "positions_angstrom": [[4.358, 6.198, 5.501], [3.594, 2.836, 5.5], [5.272, 1.479, 6.398], [2.68, 4.841, 6.398], [5.226, 4.187, 6.594], [2.724, 0.824, 6.593], [1.0, 6.178, 7.316], [1.65, 2.815, 7.316], [4.265, 1.02, 8.42], [3.685, 4.382, 8.421], [0.029, 2.991, 9.187], [2.622, 6.353, 9.187], [5.291, 5.814, 9.517], [2.662, 2.449, 9.51], [1.044, 1.042, 10.372], [1.616, 4.401, 10.359], [4.267, 2.724, 11.342], [3.68, 6.103, 11.334], [0.035, 4.716, 12.178], [2.609, 1.373, 12.232], [-0.029, 0.708, 12.49], [2.692, 4.082, 12.471], [0.88, 2.77, 13.19], [1.768, 6.1, 13.145], [3.757, 7.722, 14.606], [5.106, 5.461, 14.654], [7.671, 9.885, 15.149], [6.378, 7.652, 15.018], [2.726, 5.528, 15.22], [4.926, 9.832, 15.263], [5.955, 8.846, 17.219], [7.454, 6.675, 17.222], [3.825, 11.122, 17.145], [4.819, 6.635, 16.93], [6.395, 11.227, 16.959], [3.381, 8.75, 17.064], [3.937, 7.709, 19.218], [5.704, 5.467, 19.218], [7.471, 9.95, 19.218], [6.587, 7.709, 19.218], [3.053, 5.467, 19.218], [4.82, 9.95, 19.218], [5.704, 8.83, 21.273], [7.471, 6.588, 21.273], [3.937, 11.071, 21.273], [4.82, 6.588, 21.274], [6.587, 11.071, 21.274], [3.053, 8.83, 21.274]]}, "structure_relaxed_by_DFT": {"cell_angstrom": [[5.301, 0.0, 0.0], [0.0, 6.724, 0.0], [0.0, 0.0, 26.773]], "elements": ["Ge", "Ge", "Ni", "Ni", "Ni", "Ni", "Ge", "Ge", "Ge", "Ge", "Ni", "Ni", "Ni", "Ni", "Ge", "Ge", "Ge", "Ge", "Ni", "Ni", "Ni", "Ni", "Ge", "Ge", "Zn", "Zn", "Zn", "Cu", "Cu", "Cu", "Zn", "Zn", "Zn", "Cu", "Cu", "Cu", "Zn", "Zn", "Zn", "Cu", "Cu", "Cu", "Zn", "Zn", "Zn", "Cu", "Cu", "Cu"], "positions_angstrom": [[4.358, 6.198, 5.501], [3.594, 2.836, 5.5], [5.272, 1.479, 6.398], [2.68, 4.841, 6.398], [5.226, 4.187, 6.594], [2.724, 0.824, 6.593], [1.0, 6.178, 7.316], [1.65, 2.815, 7.316], [4.265, 1.02, 8.42], [3.685, 4.382, 8.421], [0.029, 2.991, 9.187], [2.622, 6.353, 9.187], [5.29, 5.808, 9.508], [2.665, 2.436, 9.501], [1.043, 1.037, 10.368], [1.62, 4.395, 10.344], [4.276, 2.709, 11.338], [3.674, 6.076, 11.333], [0.033, 4.695, 12.178], [2.616, 1.362, 12.231], [-0.042, 0.679, 12.478], [2.68, 4.058, 12.441], [0.871, 2.743, 13.183], [1.772, 6.086, 13.128], [3.763, 7.718, 14.588], [5.141, 5.451, 14.672], [7.669, 9.881, 15.124], [6.378, 7.642, 14.997], [2.74, 5.518, 15.179], [4.919, 9.828, 15.222], [5.97, 8.86, 17.166], [7.46, 6.684, 17.159], [3.826, 11.123, 17.095], [4.811, 6.64, 16.909], [6.398, 11.242, 16.909], [3.399, 8.757, 17.011], [3.933, 7.71, 19.15], [5.7, 5.468, 19.15], [7.467, 9.951, 19.15], [6.584, 7.71, 19.15], [3.05, 5.468, 19.15], [4.817, 9.951, 19.15], [5.7, 8.83, 21.205], [7.467, 6.589, 21.205], [3.933, 11.072, 21.205], [4.817, 6.589, 21.205], [6.584, 11.072, 21.205], [3.05, 8.83, 21.205]]}, "run_times": ["search of a film's placings with PET-MAD (48 atoms): 73 s on 16 vCPUs (AMD EPYC).", "r²SCAN+rVV10 relaxation of a slab, 5 runs (24 to 48 atoms): 31 to 112 s each on 16 vCPUs (AMD EPYC, Intel Xeon)."]}